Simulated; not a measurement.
{"formula": "BiSe2", "space_group": "C2/m", "property": "point defect", "of": {"defect": "Cl on Se's site", "site": ["Se", "4i", 0.351, 0, 0.3911]}, "method": {"name": "HSE06 supercell at one k-point, with the atoms held where r²SCAN+rVV10 left them after a search in PBEsol, and corrected for its size", "program": "VASP 6.6.1, with our DFT code for the band gap and the permittivities, and pydefect 0.10.1 for the correction"}, "notes": ["Charges from +1 to −1 were calculated, in a supercell of 48 atoms whose images lie 11.5 Å apart. There, at one mean-value k-point, away from Γ, VASP relaxed eleven defect structures with PBEsol, and then, with r²SCAN+rVV10, the best at each charge that the defect held. A relaxation stops, often at its first step in the second functional, once it is predicted to gain under 4 meV more in the first or 8 meV in the second, and that gain is counted. One that runs out of steps may have up to 50 meV left. The size correction (after Kumagai and Oba) uses a static permittivity of 13 to 93 by axis. Of two sites it is on the one that is lowest at a charge of +1, by 0.75 eV in PBEsol. Its other charges were started only there, and on another site its levels may differ.", "Only the nearest neighbours are listed, so longer bonds may be left out.", "A shallow level's depth isn't the hybrid's own, since the model takes its mass and permittivity from the study in r²SCAN.", "The remaining notes are on the crystal's structure and ground state.", "The ground state's two gaps alone don't show whether spin–orbit coupling has inverted the bands.", "Without spin–orbit coupling, the gap in r²SCAN+rVV10 of a compound of Pb, Bi or Po can be far wider than the real one, as it is in PbTe and Bi₂Te₃.", "With spin–orbit coupling a gap in r²SCAN+rVV10 is usually too narrow, unless the bands are inverted, so it needn't be nearer the real one than the gap without."], "caution": "Some of these results are doubtful; see the notes after them.", "structure": {"cell": {"a": 11.213, "b": 4.103, "c": 8.035, "beta": 107.4}, "sites": [["Bi", "4i", 0.1013, 0, 0.3275], ["Se", "4i", 0.351, 0, 0.3911], ["Se", "4i", 0.3903, 0, 0.9299]], "relaxed_in": "r²SCAN+rVV10", "starting_structure": "a calculated one from the Alexandria database"}, "values": {"host_band_gap_eV": 1.03, "stable_charges": [1, 0], "transition_levels": [{"charges": "+1/0", "above_valence_band_eV": 1.03, "below_conduction_band_eV": 0.0, "kind": "shallow donor"}]}, "ground_state": {"method": "r²SCAN+rVV10", "program": "our DFT code", "energy_above_hull_meV_per_atom": 37, "magnetic_order": "none"}, "notes_on_the_results": {"notes": ["VASP then ran HSE06 on two of the defect's structures and on the perfect cell, with the atoms held. Those are the states that were stable in r²SCAN or might become so, and the hybrid hasn't tested any other charge. The valence-band top is the perfect cell's highest level, moved by r²SCAN's step from its k-point to the true top, and the gap of 1.0 eV is HSE06's by our DFT code. These values leave out spin–orbit coupling, which narrows the ground state's gap by 0.50 eV.", "As the Fermi level rises through the gap, the defect's charge goes from +1 to 0. (+1/0) is shallow: no deeper state of its electron was found, and a hydrogen-like model with a calculated band mass of 0.19 free-electron masses binds it by under 0.01 eV. No negative state was found to be stable in the gap.", "Counting from the valence-band top, the study from r²SCAN+rVV10's energies, in the same gap, has (+1/0) shallow, under 0.01 eV from the conduction-band bottom by a hydrogen-like model.", "At a charge of +1, it has 3 Bi at 2.70 to 3.16 Å and 1 Se at 3.46 Å, where Se had 3 Bi at 2.69 to 2.98 Å and 1 Se at 3.28 Å.", "In HSE06 some of the charge is in a band at a charge of 0, so that state is left out.", "At a charge of −1 the extra electrons spread widely from each of the search's usual starting structures that settled in PBEsol, whose conduction band lies too low. So four distorted starting structures were relaxed again at a k-point where that band lies 0.34 eV higher. The lowest structure that kept those electrons localised wasn't the best at that charge back at the usual k-point. A DX centre isn't ruled out.", "These further numbers aren't settled. A state at a charge of 0 isn't counted, since some of the charge is in a band. If it is counted, then by HSE06's own states, at +1 and 0, (+1/0) lies 0.38 eV inside the conduction band. The energy of so spread an electron depends on the cell. At its one k-point, the perfect crystal's lowest empty level lies 0.57 eV above the conduction-band bottom, and the electron gains up to 0.09 eV by exchange with itself.", "The remaining notes are on the crystal's structure and ground state.", "The crystal's relaxation moved far from the starting structure.", "The crystal's relaxation began in space group P-1 with 6 atoms in the primitive cell, and ended within 0.03 Å of the higher symmetry of space group C2/m.", "Another structure of this formula, one from the Materials Project in space group C2/m too but with its atoms arranged differently, lies 22 meV per atom below the crystal."], "on_the_method": {"known_error": "Twenty donors' levels were 0.13 eV from measured ones on average, but the eight deeper than 0.1 eV were 0.3 off and the worst 1.2."}}, "run_times": {"this_property": ["Our DFT code, r²SCAN single point, 2 runs (6 atoms): 9 s (64 k-points) and 16 s (216 k-points) on 4 vCPUs (AMD EPYC).", "Our DFT code, r²SCAN single point with band energies (6 atoms, 160 k-points, bands at 371 k-points): 13 s on 16 vCPUs (AMD EPYC).", "Our DFT code, r²SCAN single point with band energies, 4 runs (6 atoms, 160 k-points): from 15 s (bands at 45 k-points) to 19 s (bands at 15 k-points) on 4 vCPUs (AMD EPYC), summing to 71 s.", "Our DFT code, HSE06 single point with band energies (6 atoms, 105 k-points, bands at 8 k-points): 3.0 min on 16 vCPUs (AMD EPYC).", "Our DFT code, r²SCAN single point with band energies (6 atoms, 120 k-points, bands at 4 k-points): 11 s on 4 vCPUs (AMD EPYC).", "Our DFT code, r²SCAN DFPT Γ-point phonons, permittivity and Born charges with their ground state (6 atoms, 160 k-points, 972-point k-mesh for the density and further k-points of its own for the field's response): 88 s on 16 vCPUs (AMD EPYC).", "pydefect, finite-size charge corrections, 12 runs: 2 to 4 s each on 4 vCPUs (AMD EPYC), summing to 34 s.", "Its runs, timed or not, include those on the perfect crystal, and the semilocal search for the defect's structures."]}}